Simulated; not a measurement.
{"subject": "Diffusion of one Ir adatom on Os(0001)", "series": ["Adatoms on Os(0001), in which the adatom changes", "Ir adatoms on metals' close-packed faces, in which the substrate's metal changes"], "substrate": "The cell has Os₆₄ and one adatom, in 10.92 × 10.92 Å at 60°, and is 22.0 Å high. It was cut from the hcp crystal (a = 2.731 Å in r²SCAN+rVV10, and r²SCAN+rVV10's c/a of 1.578), with close-packed rows along x, and its lowest 32 atoms are held. The clean slab was relaxed in each semilocal method, also from one random shake, which found nothing lower by over 0.02 eV. No other reconstruction was tried, whatever the real face does.", "method": {"r²SCAN+rVV10": "Plane-wave PAW in the DFT code, with a cutoff of 570 eV (the middle of a smooth one), 3 × 3 k-points centred on Γ, Gaussian smearing of 0.15 eV extrapolated to zero, and a dipole correction. Spin is collinear, with a free moment. Each site and saddle is converged to 0.03 eV/Å on DFT's own forces, and each saddle's DFT curvature along its path is negative or nearly zero, unless a doubt says otherwise. Forces had an SCF tolerance of 1e-6 eV an atom, which is looser than the default. Each energy had the default, and the program's search for lower electronic states.", "PBEsol": "Converged in the same way at its own lattice constant (-0.1%), with a cutoff of 420 eV. Its points began at r²SCAN+rVV10's, and it had no search of its own for other sites or paths.", "RPBE": "Converged in the same way at its own lattice constant (+1.2%), with a cutoff of 420 eV. Its points began at r²SCAN+rVV10's, and it had no search of its own for other sites or paths.", "search": "The learned potential PET-MAD-S v1.6.0, corrected to this case's 14 r²SCAN+rVV10 points, proposed the structures. From 6 unlike places it found 2 sites and traced 2 paths between sites, and 1 exchange with one surface atom, of which DFT followed the lowest if it came within about 0.6 eV of the hops. Every energy here is DFT's, but which sites a saddle joins, and the stability of each point in other directions, rest on that corrected potential. An exchange that DFT didn't follow can still end far below the adatom's lowest site.", "left_out": "The energies have no zero-point or thermal part, and no spin–orbit coupling. The cell is neutral, and the surface has no defects but those named."}, "known_errors": ["Against 87 measured barriers on flat faces, mostly of metals, r²SCAN+rVV10's median error is 26% (0.08 eV), more often too high than too low, which misses our mark of 20%. Between cases that share an adatom or a substrate and differ by over 0.1 eV, it has the right order in 169 of 186 pairs, with a mean error of 47% of the mean difference. The measurements have errors too, and those of different laboratories sometimes differ severalfold. On the 67 that all three have, the median errors are 25% in r²SCAN+rVV10, 26% in PBEsol and 19% in RPBE.", "Against 26 measured adsorption energies of metal atoms, nearly all on metals, r²SCAN+rVV10's median error is 26% (0.53 eV; always guessing the measured median gives 15%), and it binds too strongly in 21. That misses our mark of 10%.", "A harder search from other starts, begun on another potential, was made for 24 random cases of this sort. It changed none of 31 barriers by over 0.03 eV, and 2 more had a value in only one of the searches. Rearranged structures are only met by chance, and it met one over 0.1 eV below the usual search's lowest in 1 of those cases. In one its lowest site was 1.6 eV (20%) higher.", "In 15 random cases on flat metals, two more layers with a finer k-mesh and more vacuum changed barriers by a mean of 0.01 eV (2% of their mean size) and at most 0.03 eV, and adsorption energies by a mean of 0.04 eV (1% or less of their mean size) and at most 0.14 eV. In 1 case the larger cell gave no barrier. In one more the two cells' lowest sites were unlike structures, 2.8 eV apart.", "In 11 random cases on flat metals, a wider cell changed barriers by a mean of 0.01 eV (3% of their mean size) and at most 0.07 eV, and adsorption energies by a mean of 0.04 eV (1% of their mean size) and at most 0.11 eV. In one more the two cells' lowest sites were unlike structures, 1.1 eV apart."], "meanings": "An adsorption energy is from the clean slab and the free atom, and is negative where the atom binds. A barrier for hopping is the highest saddle on the lowest route that was found from the adatom's lowest site to a copy of it, less that site's energy. A structure counts as rearranged, and not as a site, if an atom of the slab has left its place, or if the adatom lies over 2 Å below where it would touch the slab from above (by covalent radii).", "energies_eV": {"barrier for hopping, in the easiest direction": {"r²SCAN+rVV10": 0.695, "PBEsol": 0.684, "RPBE": 0.639}, "adsorption energy": {"r²SCAN+rVV10": -6.55, "PBEsol": -7.269, "RPBE": -5.834}}, "agreement_between_methods": ["The barrier for hopping spans 0.056 eV among these 3 methods, or 8% of their mean size.", "The adsorption energy spans 1.435 eV among these 3 methods, or 22% of their mean size.", "They agree on the sign of each energy that more than one of them gives."], "rates_per_second": {"about": "At 25, 100, 250 and 400 °C, for crossing one copy of that saddle from the site that its barrier counts from, by transition-state theory with no tunnelling or recrossing. Every method takes r²SCAN+rVV10's prefactors, which treat the adatom alone, on a held slab, as a quantum harmonic oscillator. The prefactors haven't been checked against measurements, and an error of 0.1 eV in a barrier changes a rate 49-fold at 25 °C and 5.6-fold at 400 °C.", "hopping, in the easiest direction": {"prefactor": "3.0e12, 3.0e12, 3.0e12, 3.0e12 (from vibrations of 3.0, 3.0 and 5.1 THz at the site, and 3.0 and 5.0 THz across the saddle)", "r²SCAN+rVV10": "5.4e0, 1.2e3, 6.0e5, 1.9e7", "PBEsol": "8.2e0, 1.7e3, 7.7e5, 2.3e7", "RPBE": "4.7e1, 7.0e3, 2.1e6, 4.9e7", "fastest_over_slowest": "8.8, 5.7, 3.5, 2.6"}}, "routes_in_r²SCAN+rVV10": {"barrier for hopping, in the easiest direction": "Routes of this height span the whole plane. On the corrected potential one of them has 2 moves, of 1.6 and 1.6 Å, and advances by (-2.7, 0.0) Å."}, "sites_and_saddles_in_r²SCAN+rVV10": {"lowest site": {"place": "an hcp hollow (above an atom of the second layer)", "nearest_neighbours_A": "3 Os at 2.43", "height_over_the_clean_slab's_outermost_atom_A": 1.77, "most_displaced_atom_of_the_slab": "Os, by 0.18 Å", "adatom's_Bader_charge_e": -0.33, "adatom's_Hirshfeld_moment_muB": 0.0, "change_in_the_work_function_eV": -0.43, "atoms_around_the_adatom_A": "Ir 0.00 0.00 0.00; Os 1.50 -0.87 -1.70; Os 0.00 1.74 -1.70; Os -1.50 -0.87 -1.70; Os -2.76 1.59 -1.77; Os 0.00 -3.19 -1.77; Os 2.76 1.59 -1.77; Os 0.00 0.00 -3.85"}, "saddle of the hop": {"energy_over_the_lowest_site_eV": 0.695, "place": "0.2 Å from a bridge", "nearest_neighbours_A": "1 Os at 2.39, 1 Os at 2.40, 1 Os at 2.81", "height_over_the_clean_slab's_outermost_atom_A": 1.9, "most_displaced_atom_of_the_slab": "Os, by 0.16 Å", "adatom's_Bader_charge_e": -0.29, "adatom's_Hirshfeld_moment_muB": 0.78, "cell's_moment_muB": 0.98, "change_in_the_work_function_eV": -0.45, "adatom's_rough_share_of_the_motion_along_the_path": 0.9, "atoms_around_the_adatom_A": "Ir 0.00 0.00 0.00; Os -0.93 1.21 -1.85; Os 0.58 -1.41 -1.85; Os 1.85 1.07 -1.84; Os -2.28 -1.32 -1.87; Os 0.48 3.46 -1.90; Os 3.23 -1.31 -1.90; Os -0.88 -0.51 -3.99"}, "other site 1": {"energy_over_the_lowest_site_eV": 0.454, "place": "an fcc hollow (above no atom of the second layer)", "nearest_neighbours_A": "3 Os at 2.42", "height_over_the_clean_slab's_outermost_atom_A": 1.76, "most_displaced_atom_of_the_slab": "Os, by 0.22 Å", "adatom's_Bader_charge_e": -0.35, "adatom's_Hirshfeld_moment_muB": 0.0, "change_in_the_work_function_eV": -0.38, "atoms_around_the_adatom_A": "Ir 0.00 0.00 0.00; Os -1.53 0.88 -1.65; Os 1.53 0.88 -1.65; Os 0.00 -1.76 -1.65; Os -2.76 -1.59 -1.76; Os 0.00 3.19 -1.76; Os 2.76 -1.59 -1.76; Os 0.00 1.56 -3.83; Os -1.35 -0.78 -3.83; Os 1.35 -0.78 -3.83"}}, "clean_surface": {"work_function_eV": {"r²SCAN+rVV10": 5.48, "PBEsol": 5.47, "RPBE": 5.2}, "top_layer's_d_band_centre_from_the_Fermi_level_eV": {"r²SCAN+rVV10": {"Os": -1.7}}}, "free_atom": {"moment_muB": {"r²SCAN+rVV10": 3.0, "PBEsol": 3.0, "RPBE": 3.0}}, "run_times": ["r²SCAN+rVV10 relaxation of a bulk metal in the DFT code (2 atoms): 18 s on 8 vCPUs (AMD EPYC).", "r²SCAN+rVV10 relaxation of a clean slab (64 atoms): 483 s on 16 vCPUs (AMD EPYC).", "search for sites and paths on the learned potential PET-MAD-S v1.6.0 (65 atoms): 70 s on 8 vCPUs (Intel Xeon).", "r²SCAN+rVV10 single points that steer the search in the DFT code, 2 runs (65 atoms): 21 to 24 s each on one H100.", "search for sites and paths on the learned potential PET-MAD-S v1.6.0, corrected to the DFT points so far, 2 runs (65 atoms): 112 to 181 s each on 8 vCPUs (AMD EPYC, Intel Xeon).", "r²SCAN+rVV10 points that settle a minimum, and its search for lower states, in the DFT code, 2 runs (65 atoms): 59 to 66 s each on one H100.", "r²SCAN+rVV10 points that settle a saddle, and its search for lower states, in the DFT code (65 atoms): 87 s on one H100.", "r²SCAN+rVV10 single point of a clean slab, with the search for lower states, in the DFT code (64 atoms): 1,715 s on 16 vCPUs (Intel Xeon).", "r²SCAN+rVV10 states of a free atom in the DFT code (1 atoms): 242 s on 8 vCPUs (AMD EPYC).", "r²SCAN+rVV10 single points for the adatom's vibrations in the DFT code, 2 runs (65 atoms): 26 to 56 s each on one H100.", "PBEsol relaxation of a bulk metal in the DFT code (2 atoms): 9 s on 8 vCPUs (AMD EPYC).", "PBEsol relaxation of a clean slab, 2 runs (64 atoms): 23 to 319 s each on 16 vCPUs (AMD EPYC).", "PBEsol single point of a clean slab, with the search for lower states, in the DFT code (64 atoms): 318 s on 16 vCPUs (AMD EPYC).", "PBEsol states of a free atom in the DFT code (1 atoms): 30 s on 8 vCPUs (AMD EPYC).", "PBEsol points that settle a minimum, and its search for lower states, in the DFT code (65 atoms): 35 s on one H100.", "PBEsol points that settle a saddle, and its search for lower states, in the DFT code (65 atoms): 45 s on one H100.", "RPBE relaxation of a bulk metal in the DFT code (2 atoms): 9 s on 8 vCPUs (AMD EPYC).", "RPBE relaxation of a clean slab, 2 runs (64 atoms): 32 to 323 s each on 16 vCPUs (AMD EPYC).", "RPBE single point of a clean slab, with the search for lower states, in the DFT code (64 atoms): 361 s on 16 vCPUs (AMD EPYC).", "RPBE states of a free atom in the DFT code (1 atoms): 49 s on 8 vCPUs (AMD EPYC).", "RPBE points that settle a minimum, and its search for lower states, in the DFT code (65 atoms): 32 s on one H100.", "RPBE points that settle a saddle, and its search for lower states, in the DFT code (65 atoms): 64 s on one H100."]}